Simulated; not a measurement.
{"material": "CaSi on ZnSe(110)", "family": "semiconductors under one contact", "design": {"semiconductor": "ZnSe", "face": "(110)", "contact": "CaSi"}, "name": "CaSi on ZnSe(110)", "semiconductor": "ZnSe", "semiconductor_face": "(110)", "contact": "CaSi", "contact_structure": "CrB type", "contact_space_group": "Cmcm", "spin": "none, so any magnetic order is left out", "terminating_element": null, "segregated_element": null, "method": "Periodic cells of alternating semiconductor and contact, each with two interfaces and its own orientation of the contact, which takes the strain. The learned potential PET-MAD chose each cell's endings and arrangement. Our DFT code then relaxed all but the semiconductor's middle in r²SCAN (PAW, 480 eV). A barrier joins r²SCAN's Fermi level to the bulk's HSE06 band edges through the electrostatic potential in that middle, with spin–orbit coupling in the valence edge. It and the interface energy are means of the cell's two interfaces. The interface energy is against the bulk semiconductor and the strained contact, whose strain energy is the learned potential's, at the chemical potentials given, which are in the middle of any range that is left free, and against the pure element for any added atoms. That with no reservoir has each cell at the potentials that favour it least, of those that the two crystals allow. A relaxation has settled once its forces are under 0.12 eV/Å and the next step promises under 0.03 eV, or once they are under 0.35 eV/Å and two steps have gained under 0.03 eV.", "check_against_measurements": {"summary": "The calculated electron barriers were compared with 84 published values, for cleanly laid metals and a few silicides on 16 semiconductors, and their difference between two semiconductors under one contact was 0.42 eV off (root mean square), or 0.38 eV without two partly finished cases. Diamond, SiC, GaN and ZnO were then set aside, as their barriers had been 0.6 to 1.2 eV off in separate checks of changing the contact, and on the other eleven it was 0.30 eV off, against 0.58 eV for predicting none, with barriers that were 0.16 eV too low on average, and nearly 0.4 eV on ZnS, ZnTe and CdTe. The difference between two contacts on one III–V crystal was worse than predicting none, and so was that between two nitrides or other such compounds on Si or Ge. On Ge, counting a later comparison, six of the seven contacts that were calculated under 0.35 eV measure 0.49 to 0.60. The ordered alloys, InAs, GaSb, AlSb, AlP, BP, BAs, BeTe, CdSe, the polar faces of CdS, compound contacts on any of these but Si and Ge, hole barriers, interface energies and the effect of changing the face are unchecked.", "properties": {"electron barrier": {"bar": "missed, with an error in a change of 0.42 eV, against a bar of 0.40 and 1.50 for predicting no change, once two partly finished cases are counted", "least_change_taken_as_resolved": "0.45 eV"}}, "failed": {"a barrier's change between two contacts on one III–V crystal": "an error in a change of 0.22 eV, against a bar of 0.40 and 0.17 for predicting no change", "a barrier's change between two nitrides or other such compounds on Si or Ge": "an error in a change of 0.36 eV, against a bar of 0.40 and 0.26 for predicting no change"}}, "notes": ["every interface is clean and at 0 K; the search lets the outer 3 to 4 Å of each crystal mix, which for a reactive metal can take up most or all of the contact, as that may be only 11 Å thick", "the search is short and can miss the lowest arrangement, and the barriers have no image lowering or band bending", "the k-mesh is shifted to leave out the zone's centre, so states at a band's very edge aren't sampled; a negative barrier means that the Fermi level lies in the band, and its size is rough", "VASP supplied the band edges' small steps from the k-mesh to the true extrema, and the spin–orbit shift"], "caution": "Some of these results are doubtful; see the notes after them.", "electron_barrier_eV": 0.12, "hole_barrier_eV": 2.17, "hse06_band_gap_eV": 2.29, "interface_energy_J_per_m2": -1.74, "interface_energy_with_no_reservoir_J_per_m2": -0.41, "values_are": "means over the cells", "cells_without_a_result": 0, "barrier_standard_error_eV": 0.25, "barrier_standard_error_is": "from the difference between a cell's two interfaces", "chemical_potentials_against_the_elements_eV": {"Zn": -0.85, "Se": -0.85, "Ca": -0.61, "Si": -0.61}, "cells": [{"contact_face": "(110)", "contact_strains_percent": [2.8, -2.5], "area_angstrom2": 45.4, "formula": "Ca16Se28Si12Zn22", "electron_barrier_eV": 0.12, "hole_barrier_eV": 2.17, "interface_energy_J_per_m2": -1.74, "rough_electron_barriers_at_the_semiconductors_upper_and_lower_faces_from_the_field_in_its_middle_eV": [0.37, -0.12], "k_mesh": [4, 4, 1], "largest_force_eV_per_angstrom": 0.107, "relaxation_settled": true, "thickest_mixed_layer_angstrom": 4.4, "contact_atoms": 28, "contact_atoms_over_3.6_angstrom_from_the_semiconductors": 15, "structure_from_the_learned_potential": {"lattice_angstrom": [[4.007, 5.667, 0.0], [-4.007, 5.667, 0.0], [-1.758, 1.579, 40.984]], "species": ["Si", "Si", "Si", "Si", "Ca", "Ca", "Se", "Se", "Se", "Ca", "Ca", "Se", "Se", "Zn", "Zn", "Zn", "Zn", "Se", "Se", "Se", "Se", "Zn", "Zn", "Se", "Se", "Zn", "Zn", "Se", "Se", "Zn", "Zn", "Se", "Se", "Zn", "Zn", "Se", "Se", "Zn", "Zn", "Se", "Se", "Zn", "Zn", "Se", "Se", "Zn", "Zn", "Se", "Se", "Zn", "Zn", "Zn", "Se", "Se", "Ca", "Se", "Ca", "Ca", "Se", "Se", "Ca", "Zn", "Si", "Si", "Si", "Si", "Ca", "Ca", "Ca", "Ca", "Si", "Si", "Si", "Si", "Ca", "Ca", "Ca", "Ca"], "cartesian_positions_angstrom": [[-0.061, 9.235, -16.627], [0.059, 3.572, -16.62], [2.001, 7.939, -16.277], [-2.007, 7.829, -15.857], [-2.002, 4.871, -14.533], [2.003, 4.88, -14.524], [1.999, 7.665, -13.993], [-0.012, 4.869, -12.366], [0.009, 10.536, -12.367], [-0.059, 7.754, -12.147], [0.052, 2.086, -12.147], [2.004, 7.166, -10.053], [-2.004, 7.128, -10.037], [0.027, 5.581, -9.996], [-0.023, 11.247, -9.996], [2.005, 8.482, -7.995], [-2.003, 8.482, -7.992], [0.003, 4.226, -8.023], [-0.003, 9.893, -8.023], [-2.004, 7.084, -6.011], [2.004, 7.084, -6.011], [0.0, 0.0, -6.011], [0.0, 5.667, -6.011], [0.0, 9.918, -4.007], [0.0, 4.25, -4.007], [-2.004, 8.501, -4.007], [-2.004, 2.834, -4.007], [-2.004, 7.084, -2.004], [2.004, 7.084, -2.004], [0.0, 0.0, -2.004], [0.0, 5.667, -2.004], [0.0, 9.918, 0.0], [0.0, 4.25, 0.0], [-2.004, 8.501, 0.0], [-2.004, 2.834, 0.0], [-2.004, 7.084, 2.004], [2.004, 7.084, 2.004], [0.0, 0.0, 2.004], [0.0, 5.667, 2.004], [0.0, 9.918, 4.007], [0.0, 4.25, 4.007], [2.004, 2.834, 4.007], [-2.004, 2.834, 4.007], [-2.004, 7.084, 6.011], [2.004, 7.084, 6.011], [0.0, 0.0, 6.011], [0.0, 5.667, 6.011], [-0.046, 4.314, 8.022], [-0.019, 9.933, 8.05], [-2.092, 8.513, 7.914], [2.027, 8.496, 8.031], [-3.81, 5.811, 9.91], [-2.008, 7.368, 10.155], [2.149, 7.294, 10.195], [1.416, 4.541, 10.439], [-0.104, 10.354, 12.143], [0.016, 7.526, 12.157], [-0.001, 1.841, 12.557], [-0.219, 4.66, 12.751], [-1.778, 7.782, 14.357], [2.143, 4.832, 14.441], [-1.466, 4.028, 14.853], [2.297, 7.421, 15.721], [-1.804, 6.101, 15.909], [0.448, 6.034, 16.734], [-0.01, 0.346, 16.756], [0.234, 3.202, 17.728], [0.267, 8.884, 17.689], [2.229, 6.221, 19.065], [-1.758, 6.23, 19.013], [2.247, 3.379, 20.093], [-1.762, 3.421, 20.127], [0.241, 7.77, 20.775], [0.241, 2.105, 20.78], [0.241, 4.924, 22.037], [0.242, 10.601, 21.944], [2.278, 7.929, 23.157], [-1.795, 7.928, 23.153]]}, "structure_relaxed_in_r2scan": {"lattice_angstrom": [[4.007, 5.667, 0.0], [-4.007, 5.667, 0.0], [-1.772, 1.605, 40.995]], "species": ["Si", "Si", "Si", "Si", "Ca", "Ca", "Se", "Se", "Se", "Ca", "Ca", "Se", "Se", "Zn", "Zn", "Zn", "Zn", "Se", "Se", "Se", "Se", "Zn", "Zn", "Se", "Se", "Zn", "Zn", "Se", "Se", "Zn", "Zn", "Se", "Se", "Zn", "Zn", "Se", "Se", "Zn", "Zn", "Se", "Se", "Zn", "Zn", "Se", "Se", "Zn", "Zn", "Se", "Se", "Zn", "Zn", "Zn", "Se", "Se", "Ca", "Se", "Ca", "Ca", "Se", "Se", "Ca", "Zn", "Si", "Si", "Si", "Si", "Ca", "Ca", "Ca", "Ca", "Si", "Si", "Si", "Si", "Ca", "Ca", "Ca", "Ca"], "cartesian_positions_angstrom": [[-0.061, 9.228, -16.585], [0.058, 3.563, -16.576], [2.001, 7.962, -16.266], [-2.003, 7.811, -15.796], [-2.004, 4.883, -14.557], [2.002, 4.889, -14.517], [2.001, 7.655, -13.958], [-0.021, 4.859, -12.337], [0.02, 10.527, -12.338], [-0.111, 7.747, -12.215], [0.106, 2.08, -12.213], [2.003, 7.153, -10.055], [-2.005, 7.104, -10.009], [0.035, 5.571, -10.011], [-0.036, 11.238, -10.011], [2.004, 8.471, -8.036], [-2.004, 8.485, -8.02], [0.001, 4.234, -8.005], [-0.001, 9.901, -8.005], [-2.004, 7.084, -6.011], [2.004, 7.084, -6.011], [0.0, 0.0, -6.011], [0.0, 5.667, -6.011], [0.0, 9.918, -4.007], [0.0, 4.25, -4.007], [-2.004, 8.501, -4.007], [-2.004, 2.834, -4.007], [-2.004, 7.084, -2.004], [2.004, 7.084, -2.004], [0.0, 0.0, -2.004], [0.0, 5.667, -2.004], [0.0, 9.918, 0.0], [0.0, 4.25, 0.0], [-2.004, 8.501, 0.0], [-2.004, 2.834, 0.0], [-2.004, 7.084, 2.004], [2.004, 7.084, 2.004], [0.0, 0.0, 2.004], [0.0, 5.667, 2.004], [0.0, 9.918, 4.007], [0.0, 4.25, 4.007], [2.004, 2.834, 4.007], [-2.004, 2.834, 4.007], [-2.004, 7.084, 6.011], [2.004, 7.084, 6.011], [0.0, 0.0, 6.011], [0.0, 5.667, 6.011], [-0.022, 4.293, 7.987], [-0.006, 9.945, 8.031], [-2.07, 8.493, 7.94], [2.031, 8.502, 8.059], [-3.801, 5.801, 9.937], [-1.983, 7.346, 10.122], [2.164, 7.287, 10.171], [1.403, 4.528, 10.468], [-0.128, 10.345, 12.112], [0.039, 7.508, 12.172], [-0.016, 1.833, 12.62], [-0.198, 4.654, 12.753], [-1.764, 7.776, 14.321], [2.154, 4.814, 14.504], [-1.489, 3.951, 14.846], [2.268, 7.375, 15.756], [-1.855, 6.021, 15.812], [0.367, 6.042, 16.731], [0.023, 0.386, 16.802], [0.207, 3.24, 17.76], [0.282, 8.913, 17.718], [2.203, 6.238, 19.024], [-1.771, 6.262, 18.953], [2.239, 3.379, 20.113], [-1.774, 3.434, 20.147], [0.229, 7.802, 20.808], [0.232, 2.152, 20.815], [0.223, 4.956, 22.057], [0.236, 10.635, 21.923], [2.262, 7.952, 23.198], [-1.8, 7.947, 23.194]]}}], "notes_on_the_results": {"notes": ["in cell 1 the two interfaces together are rich in the semiconductor's anions, as the search could choose among a face's endings and add atoms; a real contact with fewer to draw on could have another barrier", "at electron barriers under 0.22 eV the Fermi level is inside r²SCAN's own conduction band, whose electrons may hold the barrier up", "in its cell the two crystals have mixed, so the interface isn't abrupt: the barrier there is that of the mixed layer found, and not of the contact's own crystal and face, and the interface energy includes the heat of that reaction, as far as this thin cell and short search let it go", "the search could add or remove atoms at the chemical potentials given, as if from a reservoir, and the interface energy includes what that gained; had the two crystals been their only source, with pure elements left over, the same cells would give −0.41 J/m², or less if those elements reacted in turn", "the calculated gap is 0.2 to 0.4 eV narrower than the measured one"]}, "run_times": ["structure search with the learned potential PET-MAD, 6 runs (78 to 157 atoms): 314 to 610 s each on 16 vCPUs (AMD EPYC, Intel Xeon).", "r²SCAN relaxation in our DFT code (78 atoms): 82 s on 16 vCPUs (AMD EPYC).", "r²SCAN single point in our DFT code (78 atoms): 172 s on 16 vCPUs (AMD EPYC)."]}